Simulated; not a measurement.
{"formula": "Bi3IrS6", "space_group": "P2_1/m", "property": "one free layer's structure and bands, and the energy to peel it off the crystal", "method": {"name": "r²SCAN+rVV10, with HSE06 for the gap that is marked so", "program": "dft", "known_error": "In our tests its exfoliation energies lay within the wide scatter of measurements for three crystals and 35% under the one measurement for a fourth, the gaps of 11 monolayers were on average a fifth narrower than tunnelling spectra give on a substrate (which itself narrows them), and the ionisation energies of three dichalcogenides were within 0.15 eV of the usual values on a substrate, so that with the narrow gaps their affinities came out 0.4 to 0.6 eV too large, while wide-gap BN's ionisation energy was 1.5 eV too small. Those tests were all without HSE06."}, "notes": ["X lies along the layer's a, and Y along its b.", "Here k is in the reciprocal vectors of the layer's cell.", "The layer's other figures leave out spin–orbit coupling.", "The layer was relaxed with about 14 Å of vacuum between its images, keeping its symmetry, and wasn't tested for distortions or unstable vibrations. Its cell is converged to about 0.3% by its stress, with any steps made between relaxations in fixed cells.", "The space group and the ground state are the bulk crystal's, as are the sizes of the errors in the later notes, though their warnings about the method hold for the layer too.", "The remaining notes are on the crystal's structure and ground state.", "Without spin–orbit coupling, the gap in r²SCAN+rVV10 of a compound of Pb, Bi or Po can be far wider than the real one, as it is in PbTe and Bi₂Te₃.", "With spin–orbit coupling a gap in r²SCAN+rVV10 is usually too narrow, so it needn't be nearer the real one than the gap without."], "caution": "Some of these results are doubtful; see the notes after them.", "structure": {"free_layer": {"layer_group_in_its_standard_setting": "p2_1/m11", "cell": {"a": 3.772, "b": 14.77, "gamma": 90.0}, "columns": ["element", "x", "y", "height_Å"], "atoms": [["Bi", 0.75, 0.2558, -3.916], ["Bi", 0.25, 0.6622, -2.503], ["Bi", 0.25, 0.1164, -0.306], ["Bi", 0.75, 0.8836, 0.306], ["Bi", 0.75, 0.3378, 2.503], ["Bi", 0.25, 0.7442, 3.916], ["Ir", 0.25, 0.4123, -0.787], ["Ir", 0.75, 0.5877, 0.787], ["S", 0.25, 0.3637, -3.014], ["S", 0.75, 0.7788, -2.648], ["S", 0.75, 0.1197, -2.546], ["S", 0.25, 0.9515, -1.334], ["S", 0.75, 0.5096, -1.257], ["S", 0.75, 0.3209, -0.11], ["S", 0.25, 0.6791, 0.11], ["S", 0.25, 0.4904, 1.257], ["S", 0.75, 0.0485, 1.334], ["S", 0.25, 0.8803, 2.546], ["S", 0.25, 0.2212, 2.648], ["S", 0.75, 0.6363, 3.014]], "relaxed_in": "r²SCAN+rVV10"}, "bulk_crystal": {"cell": {"a": 9.532, "b": 3.801, "c": 13.475, "beta": 102.22}, "sites": [["Bi", "2e", 0.1186, 0.25, 0.1289], ["Bi", "2e", 0.3535, 0.25, 0.8883], ["Bi", "2e", 0.6385, 0.25, 0.4267], ["Ir", "2e", 0.0184, 0.25, 0.6138], ["S", "2e", 0.1158, 0.25, 0.4683], ["S", "2e", 0.4403, 0.25, 0.0931], ["S", "2e", 0.486, 0.25, 0.6886], ["S", "2e", 0.8448, 0.25, 0.0459], ["S", "2e", 0.8367, 0.25, 0.3177], ["S", "2e", 0.8725, 0.25, 0.7346]], "relaxed_in": "r²SCAN+rVV10", "starting_structure": "a calculated one from the Alexandria database"}}, "values": {"exfoliation_energy_meV_per_Å2": 40.0, "exfoliation_energy_meV_per_atom": 112, "exfoliation_energy_without_relaxing_the_layer_meV_per_Å2": 51.3, "layer_band_gap_eV": 1.04, "layer_gap_is_direct": false, "layer_least_direct_gap_eV": 1.3, "layer_valence_top_at": "a point 0.1 of the way from Γ to X", "layer_conduction_bottom_at": "a point near k = (0.4, 0.5)", "layer_band_gap_hse06_eV": 1.49, "layer_band_gap_with_spin_orbit_eV": 0.96, "layer_ionisation_energy_eV": 4.51, "layer_electron_affinity_eV": 3.47, "layer_magnetic_order": "none", "layer_thickness_between_outermost_nuclei_Å": 7.83, "layer_strain_when_freed_percent": {"least": -0.8, "greatest": 0.0}, "layer_spacing_in_the_crystal_Å": 8.5, "shortest_contact_between_layers_Å": 3.1}, "ground_state": {"method": "r²SCAN+rVV10", "program": "dft", "energy_above_hull_meV_per_atom": 79, "magnetic_order": "none"}, "notes_on_the_results": {"notes": ["Where the edges lie is less sure than the gap, since other valleys may come close.", "In HSE06, by the DFT code, at the same positions and without spin–orbit coupling, the layer's gap is 1.49 eV, indirect by 0.23 eV. The crystal's gap in HSE06 is 1.39 eV.", "In the DFT code's r²SCAN+rVV10, the layer's gap is 0.96 eV with spin–orbit coupling and 1.04 eV without.", "The shortest contact between the crystal's layers is Bi–S, which may be partly a chemical bond, unlike those in the van der Waals crystals of our tests."]}, "run_times": {"this_property": ["r²SCAN+rVV10 single point, 14 runs (20 atoms): from 8 s (24 k-points, cell with vacuum) to 25 s (120 k-points) on 16 vCPUs (AMD EPYC), summing to 4.1 min.", "r²SCAN+rVV10 single point, 2 runs (20 atoms, cell with vacuum): 23 s (8 k-points) and 29 s (12 k-points) on 4 vCPUs (AMD EPYC).", "r²SCAN+rVV10 relaxation in a fixed cell, 4 runs (20 atoms, 24 k-points, cell with vacuum): from 26 s (7 steps) to 39 s (10 steps) on 16 vCPUs (AMD EPYC), summing to 2.0 min.", "r²SCAN+rVV10 single point with band energies, 4 runs (20 atoms, cell with vacuum): from 35 s (10 k-points, bands at 49 k-points) to 41 s (12 k-points, bands at 49 k-points) on 16 vCPUs (AMD EPYC), summing to 2.5 min.", "HSE06 single point with band energies, 2 runs (20 atoms, bands at 6 k-points): 31 s (30 k-points) and 46 s (6 k-points, cell with vacuum) on 32 vCPUs (AMD EPYC).", "HSE06 single point (20 atoms, 30 k-points): 21 s on 32 vCPUs (AMD EPYC).", "r²SCAN+rVV10+SOC single point with band energies (20 atoms, 8 k-points, bands at 14 k-points, cell with vacuum): 37 s on 16 vCPUs (AMD EPYC).", "Together these used 3.4 vCPU-hours."]}}